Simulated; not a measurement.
{"formula": "MgCrO3", "space_group": "P-1", "property": "magnetic ground state among collinear orders", "method": {"name": "r²SCAN+U (U = 1 eV on Cr)", "program": "dft", "known_error": "On oxides and halides with a U in our tests, it told rightly whether a magnet has a net moment or is an antiferromagnet in 158 of 184, missed measured ordered moments by 0.3 μB on average, and gave an order to 10 of 11 that really have none. Its competing phases and elements may have used any of our builds. Put on one zero, their energies agreed within 0.13 meV per atom in nine of ten, but about one magnetic run in fifty ended in another state."}, "notes": ["The moments are spins alone, and a site's is that within a sphere whose radius is about 0.4 of its atom's shortest bond.", "A label such as O2 counts that element's sites, in the structure's order.", "With a U, an order of the d orbitals can distort a crystal far more than it really does."], "caution": "Some of these results are doubtful; see the notes after them.", "values": {"magnetic_order": "ferromagnetic", "kind_of_order_is_decided_in_this_method": false, "net_moment_μB_per_formula_unit": 2.0, "magnetisation_T": 0.48, "site_moments_μB": {"Cr": 1.68, "O2": -0.05}, "list_of_orders": [{"order": "parallel spins", "energy_meV_per_magnetic_atom": 0}, {"order": "spins opposed in none of the Cr–Cr pairs at 2.84 Å, all at 2.99 Å and none at 4.20 Å", "energy_meV_per_magnetic_atom": 1.5}, {"order": "spins opposed in none of the Cr–Cr pairs at 2.84 Å, none at 2.99 Å and all at 4.20 Å", "energy_meV_per_magnetic_atom": 3.8}, {"order": "spins opposed in none of the Cr–Cr pairs at 2.84 Å, all at 2.99 Å and all at 4.20 Å", "energy_meV_per_magnetic_atom": 3.8}, {"order": "spins opposed in all of the Cr–Cr pairs at 2.84 Å, all at 2.99 Å and none at 4.20 Å", "energy_meV_per_magnetic_atom": 6.4}]}, "structure": {"cell": {"a": 4.911, "b": 4.977, "c": 5.337, "alpha": 92.37, "beta": 115.64, "gamma": 118.55}, "sites": [["Mg", "2i", 0.2089, 0.3492, 0.0739], ["Cr", "2i", 0.1962, 0.836, 0.5403], ["O", "2i", 0.0171, 0.9573, 0.7344], ["O", "2i", 0.2886, 0.5684, 0.7279], ["O", "2i", 0.3152, 0.7783, 0.2581]], "relaxed_in": "r²SCAN+U (U = 1 eV on Cr)", "starting_structure": "a calculated one from the Alexandria database"}, "ground_state": {"method": "r²SCAN+U", "program": "dft", "energy_above_hull_meV_per_atom": 68}, "notes_on_the_results": {"notes": ["By their coarse meshes of k-points, the list's energies can be several meV off.", "The crystal's relaxation began in space group R-3 with 10 atoms in the primitive cell, and didn't keep that symmetry.", "Learned potentials relaxed some other structures of this formula and put them higher, and DFT didn't calculate them, so one may still be lower.", "The magnetic order is undecided, since the lowest states are too close to rank with confidence. The values are for one of them.", "This is the lowest state found from 18 collinear starts. The list's distances and energies, per Cr, are from rougher runs with fewer k-points, on the structure relaxed from parallel spins. In the rougher runs, an opposed order at +1.5 meV per Cr has a gap in r²SCAN+U that is 0.39 eV wider than parallel spins'. The list leaves out further states, from +7.1 up.", "The electrons with a U may settle in several states, and this is the lowest that a search found in this cell. The orbitals with a U have less symmetry than the starting structure, and the atoms were free to follow. A run that starts from free atoms' orbitals, with high parallel spins, ends instead in a metal. That lies 7 meV per atom above the lowest state that a search of the orbitals finds, with both on a starting guess that a learned potential had relaxed and DFT hadn't.", "In our tests on oxides of tetravalent or pentavalent Cr, so narrow a gap in r²SCAN with a U was typically a quarter of HSE06's. So it may be several times too narrow, though the only one that we could set against measurement was too wide."]}}